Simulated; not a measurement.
{"formula": "Ca3PtN", "space_group": "Pnma", "property": "Bader charges", "method": {"name": "r²SCAN, with Bader's analysis of the density", "program": "our DFT code", "known_error": "In our tests on over 100 crystals, our DFT code's and VASP's mean charges of an element differed by 0.01 e in the median, and by about 0.3 e at most, in perchlorates, where our DFT code's match a calculation with all the electrons."}, "notes": ["A Bader charge is not an oxidation state: in a salt it's usually smaller, and in an alloy it also counts how the atoms share the space.", "Our own script averages the atoms' charges, and gives any maximum of the density on a bond between two like atoms of a non-metal or metalloid to those atoms.", "Electrons between the atoms, as in an electride, count as an atom's unless the density has a maximum there.", "The values leave out spin–orbit coupling."], "structure": {"cell": {"a": 6.735, "b": 9.48, "c": 6.648}, "sites": [["Ca", "4c", 0.0133, 0.25, 0.0654], ["Ca", "8d", 0.2095, 0.0341, 0.7095], ["Pt", "4c", 0.4628, 0.25, 0.9909], ["N", "4a", 0, 0, 0]], "relaxed_in": "r²SCAN", "starting_structure": "a calculated one from the Alexandria database"}, "values": {"mean_charges_e": {"Ca": 1.36, "Pt": -2.06, "N": -2.01}, "mean_basin_volumes_Å3": {"Ca": 14.2, "Pt": 43.7, "N": 19.8}}, "ground_state": {"method": "r²SCAN", "program": "our DFT code", "energy_above_hull_meV_per_atom": 37, "magnetic_order": "none"}, "run_times": {"this_property": ["Our DFT code, r²SCAN single point with Bader charges (20 atoms, 216 k-points): 16 s on 16 vCPUs (AMD EPYC)."]}}